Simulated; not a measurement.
{"formula": "Na2LiBr3", "space_group": "Immm", "property": "spin–orbit splittings at the band edges", "method": {"name": "r²SCAN with spin–orbit coupling", "program": "dft", "known_error": "In our tests on 11 semiconductors with no atom heavier than tellurium, r²SCAN's split-off energies were typically 5% under the measured ones (in Carrier and Wei, arXiv:cond-mat/0403409), while its gaps are usually too narrow, and its spin splittings have had only one test against measurement (Sakano et al., arXiv:1205.3005)."}, "notes": ["The bands, and so the gap, were made self-consistent with spin–orbit coupling, with no atom moved.", "The crystal has an inversion, which with time reversal keeps every level twofold, so no band's spins are split.", "The remaining notes are on the crystal's structure and ground state.", "The gap of a halide in r²SCAN+rVV10 is typically 25 to 35% too narrow, by our tests."], "structure": {"cell": {"a": 4.044, "b": 5.795, "c": 12.223}, "sites": [["Na", "4i", 0, 0, 0.3313], ["Li", "2a", 0, 0, 0], ["Br", "2d", 0.5, 0, 0.5], ["Br", "4j", 0.5, 0, 0.1559]], "relaxed_in": "r²SCAN+rVV10", "starting_structure": "a calculated one from the Alexandria database"}, "values": {"r²SCAN_gap_without_the_coupling_eV": 5.22, "r²SCAN_gap_with_the_coupling_eV": 5.06, "valence_top_at": "Γ", "conduction_bottom_at": "Γ", "valence_split_off_energy_eV": 0.5, "valence_spin_splitting_meV": 0, "valence_spin_splitting_coefficient_α_eV_Å": 0, "conduction_spin_splitting_meV": 0, "conduction_spin_splitting_coefficient_α_eV_Å": 0}, "ground_state": {"method": "r²SCAN+rVV10", "program": "dft", "energy_above_hull_meV_per_atom": 13, "magnetic_order": "none"}, "notes_on_the_results": {"notes": ["Without the coupling, the valence edge at Γ has three levels within 60 meV. With it, the second pair of levels there lies 36 meV lower than the first, and the third 521 meV lower. That fits one threefold level which the crystal field has split, with a split-off energy of 501 meV, though the levels' orbitals weren't examined.", "Without the coupling, the conduction edge isn't a threefold level that lies clear of the other bands, so it gets no split-off energy."]}, "run_times": {"this_property": ["r²SCAN single point, 2 runs (6 atoms): 5 s (64 k-points) and 10 s (243 k-points) on 4 vCPUs (Intel Xeon).", "r²SCAN single point with band energies, 2 runs (6 atoms, 64 k-points): 6 s (bands at 4 k-points) and 11 s (bands at 91 k-points) on 4 vCPUs (Intel Xeon).", "r²SCAN+SOC single point with band energies (6 atoms, 64 k-points, with a search for the band edges over many further k-points): 6 s on 16 vCPUs (Intel Xeon).", "Together these used 3.7 vCPU-minutes."]}}